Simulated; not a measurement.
{"formula": "MnGe2", "space_group": "I4/mcm", "property": "magnetic moments under pressure", "method": {"name": "r²SCAN, from cells of slightly less and more volume with the shape and atoms relaxed, at 0 K", "program": "dft", "known_error": "In our tests of r²SCAN on three strongly magnetic metals, the net moment's fall with pressure was within 12% of the measured one in two of them, but three times too small in YFe₂, and in 29 crystals whose d ln m/d ln V was 1 or more, another meta-GGA found no magnetic order in half, and typically differed by a factor of two in the rest."}, "notes": ["r²SCAN can give V, Cr or Mn moments that are too large, or that the real metal lacks, and may then make it far too soft. In one test, on ten metals in which a third or more of the atoms were of those elements and had at least 1 μB, three bulk moduli were 24 to 43% below the measured ones, and the rest within 18%.", "The remaining notes are on the crystal's structure and ground state.", "r²SCAN can give a metal moments that are too large, or that the real one lacks, and can choose the wrong order."], "caution": "The crystal's structure or ground state is in some doubt; see the notes after the results.", "values": {"log_moment_slope_with_log_volume": 1.7, "hydrostatic_bulk_modulus_GPa": 87.2}, "structure": {"cell": {"a": 6.02, "c": 5.033}, "sites": [["Mn", "4a", 0, 0, 0.25], ["Ge", "8h", 0.1551, 0.6551, 0]], "relaxed_in": "r²SCAN", "starting_structure": "a calculated one from the Materials Project"}, "ground_state": {"method": "r²SCAN", "program": "dft", "energy_above_hull_meV_per_atom": 172, "magnetic_order": "antiferromagnetic"}, "notes_on_the_results": {"notes": ["With 2% less and more volume (steps of 0.02 in ln V), and the shape and atoms relaxed, in the same magnetic order, the pressure changes by +1.85 and −1.64 GPa, which is a bulk modulus of 87.2 GPa. Each 1% of volume changes a by 0.33% and c by 0.35%.", "The integral of the spin density's size, which is 1.06 μB per atom, changes by −3.42% when squeezed and by +3.38% when stretched, so d ln m/d ln V is 1.70.", "The remaining notes are on the crystal's structure and ground state.", "In its magnetic order, a distortion shifts atoms by up to 0.02 Å, which is averaged out in the structure that is given."]}, "run_times": {"this_property": ["r²SCAN relaxation in a fixed cell, 6 runs (12 atoms, 500 k-points, spin-polarised): from 52 s to 1.8 min (both of those: 2 steps) on 16 vCPUs, summing to 6.5 min."]}}